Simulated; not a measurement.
{"material": "amorphous Si₄₁Na₃₂Al₂₇ oxide", "family": "silicate glasses and oxynitrides", "design": {"base": "Si", "second": "Al", "second_percent": 27, "third": "Na", "third_percent": 32, "fourth": null, "fourth_percent": 0, "nitrogen": 0}, "nominal_atomic_percent": {"Al": 11.32, "Na": 13.42, "O": 58.07, "Si": 17.19}, "method": "One cell of this glass, which learned potentials quenched from the melt and DFT then relaxed. One cell's values scatter about the glass's. Springs kept the hot anions from pairing. So fast a quench leaves more disorder than a real glass has, and the composition may really crystallise or unmix. VASP then calculated the cells in r²SCAN+rVV10 at one k-point, without spin. A cell counts as relaxed if no force is over 0.15 eV/Å. A learned potential proposes how the ions follow a strain or a field, and directions in which it slides are pinned. That can leave one cell's modulus a fifth too high. The moduli are Voigt's averages, an upper bound. Neighbours are counted within 1.32 times the cation's usual distance to its three nearest anions, and their means are over the cations. The mean bond length averages each kind of bond's median. The formation energy is from the elements' crystals and molecules, whose runs had their own cutoff and k-meshes, with no correction. The electrons' responses are plain r²SCAN's. The spectrum is of independent electrons on a finer mesh, with the empty bands raised by HSE06's shift. Tauc's line is fitted where α is 30,000 to 200,000 per cm, and no gap is given where it ends well below the cells' lowest transitions. The index is at 633 nm, from ε∞ in a finite field, with that spectrum's dispersion.", "check_against_measurements": {"summary": "Against measurements on dense films and bulk glasses of oxides and oxynitrides, this method's mean error, and its root-mean-square error in a change, were: density 1% low and 5% (45 cases); Young's modulus 18% low and 21% (29 cases); index 1% high and 3% (34 cases); dielectric constant κ 3% low and 37% (76 cases); Tauc gap 13% low and 23% (31 cases, and 1 with no value). Over amorphous materials of all sorts, they were 1% high and 2% for 50 bond lengths, and 1% high and 13% for 53 coordination numbers. No formation energy or thermal conductivity was compared.", "properties": {"density": {"bar": "met", "least_change_taken_as_resolved": "12%"}, "Young's modulus": {"bar": "missed, with an error in a change of 21% (23% among films), against a bar of 11% and 64% for predicting no change", "least_change_taken_as_resolved": "26%"}, "refractive index": {"bar": "missed, with an error in a change of 4.1% among films, against a bar of 3.5% and 19% for predicting no change", "least_change_taken_as_resolved": "7%"}, "dielectric constant κ": {"bar": "missed, with an error in a change of 37% (45% among films), against a bar of 15% and 90% for predicting no change", "least_change_taken_as_resolved": "45%"}, "Tauc gap": {"bar": "missed, with an error in a change of 23%, against a bar of 9% and 39% for predicting no change", "least_change_taken_as_resolved": "26%"}, "mean bond length": {"bar": "missed, with an error in a change of 2.7% among films, against a bar of 2% and 22% for predicting no change", "least_change_taken_as_resolved": "4%"}, "mean coordination number": {"bar": "missed, with an error in a change of 13% (15% among films), against a bar of 10% and 69% for predicting no change", "least_change_taken_as_resolved": "17%"}}}, "atoms_in_the_cell": {"Al": 12, "Na": 14, "O": 59, "Si": 17}, "density_g_per_cm3": 2.461, "youngs_modulus_gpa": 70.845, "mean_coordination": 4.395, "mean_bond_length_angstrom": 1.959, "formation_energy_ev_per_atom": -2.883, "static_dielectric_constant": 5.791, "refractive_index": 1.515, "tauc_gap_ev": 5.413, "bulk_modulus_gpa": 50.521, "shear_modulus_gpa": 27.974, "electronic_dielectric_constant": 2.264, "hse06_gap_between_levels_at_gamma_ev": 5.145, "failures": [], "structure_from_the_learned_potential": {"cubic_cell_side_angstrom": 11.189, "positions_angstrom": {"Al": [[2.218, 10.269, 4.669], [1.744, 3.086, 8.68], [6.664, 9.955, 10.811], [5.403, 0.735, 1.567], [10.641, 5.591, 0.669], [4.893, 10.1, 5.245], [5.113, 10.926, 8.302], [9.58, 8.131, 5.719], [8.604, 2.247, 5.142], [3.462, 7.103, 4.672], [2.419, 5.132, 11.042], [2.441, 1.685, 5.608]], "Na": [[9.915, 6.673, 8.696], [0.95, 0.193, 10.296], [10.817, 9.969, 3.102], [7.668, 0.404, 7.45], [3.081, 5.881, 7.667], [10.918, 10.86, 6.748], [0.709, 2.526, 1.173], [3.343, 3.776, 2.887], [6.876, 9.178, 2.33], [6.796, 8.368, 7.762], [5.957, 5.309, 10.203], [11.067, 3.788, 6.484], [1.063, 6.621, 2.941], [9.041, 0.691, 1.471]], "O": [[3.275, 8.334, 1.648], [1.901, 10.156, 2.942], [7.811, 8.713, 0.147], [5.298, 9.962, 6.906], [6.671, 3.734, 8.46], [5.618, 2.029, 2.707], [9.733, 6.824, 10.985], [5.189, 1.47, 7.955], [8.241, 7.205, 6.376], [2.137, 2.628, 7.021], [4.501, 6.172, 5.719], [4.449, 1.368, 0.258], [10.049, 7.582, 4.1], [2.861, 3.528, 0.614], [5.066, 9.13, 10.918], [5.588, 7.148, 2.133], [7.396, 6.074, 0.598], [10.535, 4.017, 11.146], [8.451, 2.5, 6.901], [4.555, 3.376, 9.739], [3.641, 8.885, 4.723], [7.825, 6.487, 3.199], [11.183, 2.986, 8.739], [2.525, 8.331, 9.937], [11.121, 1.155, 2.694], [3.894, 6.04, 0.389], [7.811, 0.725, 5.19], [10.449, 1.426, 10.859], [6.172, 4.556, 2.325], [8.756, 3.0, 9.527], [7.613, 6.958, 9.338], [2.307, 8.117, 7.382], [3.531, 0.234, 5.266], [8.688, 10.303, 3.184], [6.455, 9.824, 4.493], [10.209, 5.551, 2.413], [4.464, 10.662, 2.402], [1.054, 0.541, 5.139], [10.344, 2.334, 4.947], [7.705, 3.188, 3.996], [6.583, 10.527, 9.171], [3.546, 10.236, 9.005], [1.829, 6.734, 5.296], [0.956, 9.252, 5.375], [2.163, 4.71, 9.331], [4.596, 4.009, 7.127], [8.926, 4.908, 7.562], [6.825, 5.013, 6.024], [8.955, 9.748, 5.8], [3.371, 6.254, 3.105], [10.891, 7.558, 6.8], [1.158, 5.893, 0.756], [2.399, 1.896, 9.811], [5.102, 3.779, 4.541], [1.769, 2.647, 4.192], [2.723, 10.386, 0.39], [9.306, 5.255, 4.988], [0.884, 10.088, 8.479], [6.79, 11.147, 0.883]], "Si": [[9.375, 6.187, 3.606], [5.221, 3.025, 8.299], [8.287, 5.623, 6.221], [3.57, 2.483, 10.76], [4.01, 6.902, 1.74], [6.24, 3.307, 3.399], [0.386, 1.699, 4.09], [1.163, 7.897, 6.198], [3.122, 9.939, 1.937], [8.153, 7.218, 10.807], [10.277, 2.804, 10.102], [8.231, 3.507, 8.114], [7.982, 10.434, 4.589], [3.574, 9.441, 10.545], [6.769, 6.028, 2.072], [2.16, 9.21, 8.582], [5.252, 4.76, 5.828]]}}, "structure_relaxed_by_dft": {"cubic_cell_side_angstrom": 11.173, "positions_angstrom": {"Al": [[2.21, 10.254, 4.669], [1.741, 3.072, 8.659], [6.662, 9.936, 10.797], [5.404, 0.729, 1.572], [10.639, 5.588, 0.664], [4.881, 10.083, 5.232], [5.111, 10.912, 8.288], [9.563, 8.136, 5.716], [8.595, 2.255, 5.137], [3.449, 7.088, 4.661], [2.419, 5.133, 11.014], [2.449, 1.684, 5.587]], "Na": [[9.888, 6.681, 8.679], [0.953, 0.189, 10.287], [10.815, 9.961, 3.101], [7.665, 0.368, 7.411], [3.064, 5.848, 7.637], [10.903, 10.87, 6.754], [0.704, 2.53, 1.193], [3.335, 3.793, 2.866], [6.87, 9.164, 2.325], [6.796, 8.378, 7.747], [5.934, 5.316, 10.174], [11.05, 3.796, 6.487], [1.062, 6.661, 2.915], [9.033, 0.671, 1.455]], "O": [[3.265, 8.324, 1.634], [1.895, 10.142, 2.943], [7.799, 8.689, 0.149], [5.286, 9.947, 6.893], [6.664, 3.736, 8.455], [5.629, 2.014, 2.713], [9.718, 6.81, 10.964], [5.182, 1.469, 7.948], [8.224, 7.204, 6.366], [2.138, 2.623, 7.001], [4.488, 6.163, 5.708], [4.439, 1.371, 0.279], [10.039, 7.58, 4.1], [2.841, 3.531, 0.612], [5.066, 9.11, 10.91], [5.582, 7.148, 2.13], [7.382, 6.05, 0.597], [10.546, 4.011, 11.131], [8.439, 2.488, 6.897], [4.554, 3.377, 9.74], [3.622, 8.87, 4.719], [7.817, 6.477, 3.199], [11.166, 2.959, 8.723], [2.523, 8.309, 9.935], [11.09, 1.145, 2.692], [3.902, 6.028, 0.375], [7.79, 0.741, 5.151], [10.435, 1.415, 10.862], [6.145, 4.55, 2.329], [8.745, 3.0, 9.529], [7.586, 6.934, 9.318], [2.306, 8.084, 7.375], [3.529, 0.232, 5.252], [8.68, 10.269, 3.174], [6.441, 9.804, 4.483], [10.204, 5.548, 2.406], [4.459, 10.644, 2.402], [1.054, 0.543, 5.135], [10.333, 2.344, 4.949], [7.701, 3.211, 3.998], [6.579, 10.506, 9.156], [3.548, 10.206, 8.988], [1.812, 6.725, 5.272], [0.947, 9.25, 5.384], [2.155, 4.694, 9.31], [4.586, 4.01, 7.127], [8.924, 4.901, 7.556], [6.817, 5.006, 6.022], [8.931, 9.753, 5.808], [3.363, 6.244, 3.092], [10.865, 7.543, 6.797], [1.168, 5.907, 0.752], [2.402, 1.887, 9.794], [5.089, 3.758, 4.546], [1.777, 2.637, 4.17], [2.718, 10.38, 0.386], [9.307, 5.25, 4.988], [0.885, 10.069, 8.463], [6.787, 11.125, 0.885]], "Si": [[9.371, 6.181, 3.605], [5.216, 3.025, 8.297], [8.279, 5.62, 6.218], [3.563, 2.482, 10.754], [4.006, 6.893, 1.728], [6.232, 3.301, 3.402], [0.383, 1.699, 4.085], [1.152, 7.881, 6.191], [3.112, 9.927, 1.934], [8.134, 7.194, 10.791], [10.267, 2.791, 10.095], [8.225, 3.5, 8.113], [7.964, 10.422, 4.576], [3.573, 9.425, 10.537], [6.756, 6.018, 2.073], [2.159, 9.183, 8.572], [5.243, 4.753, 5.824]]}}, "run_times": ["melt and quench on the learned potential PET-MAD-S 1.6 (with VASP's single points, to correct its pressure), 6 runs (98 to 102 atoms): 5,783 to 8,657 s each on 4 vCPUs (AMD EPYC).", "r²SCAN+rVV10 relaxation in VASP, 6 runs (98 to 102 atoms): 360 to 1,226 s each on 16 vCPUs (AMD EPYC, Intel Xeon).", "r²SCAN response to a field in VASP, 4 runs (98 to 102 atoms): 1,156 to 1,472 s each on 16 vCPUs (AMD EPYC).", "r²SCAN+rVV10 force constants in VASP, 4 runs (98 to 102 atoms): 811 to 1,302 s each on 16 vCPUs (AMD EPYC).", "r²SCAN+rVV10 elastic constants in VASP, 6 runs (98 to 102 atoms): 1,488 to 2,613 s each on 16 vCPUs (AMD EPYC, Intel Xeon).", "HSE06 levels in VASP, 4 runs (98 to 102 atoms): 139 to 195 s each on 16 vCPUs (AMD EPYC, Intel Xeon).", "r²SCAN optical spectrum in VASP, 4 runs (98 to 102 atoms): 552 to 976 s each on 16 vCPUs (AMD EPYC, Intel Xeon)."]}